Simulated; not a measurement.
{"formula": "K2LiGaF6", "space_group": "Fm-3m", "property": "point defect", "of": {"defect": "Ba on K's site"}, "method": {"name": "HSE06 supercell at one k-point, with the atoms held where r²SCAN left them after a search in PBEsol, and corrected for its size", "program": "VASP 6.6.1, with our DFT code for the band gap and the permittivities, and pydefect 0.10.1 for the correction"}, "notes": ["Charges from +1 to −1 were calculated, in a supercell of 60 atoms whose images lie 9.7 Å apart. There, at one mean-value k-point, away from Γ, VASP relaxed eleven defect structures with PBEsol, and then, with r²SCAN, the best at each charge that the defect held. A relaxation stops, often at its first step in the second functional, once it is predicted to gain under 4 meV more in the first or 8 meV in the second, and that gain is counted. One that runs out of steps may have up to 50 meV left. The size correction (after Kumagai and Oba) uses a static permittivity of 7.3.", "This Ba has its usual valence at a charge of +1, so at −1 the last electrons may be trapped on the host's atoms beside it. Only the nearest neighbours are listed, so longer bonds may be left out.", "The remaining notes are on the crystal's structure and ground state.", "The gap of a halide in r²SCAN is typically 25 to 35% too narrow, by our tests."], "caution": "Some of these results are doubtful; see the notes after them.", "structure": {"cell": {"a": 7.926}, "sites": [["K", "8c", 0.25, 0.25, 0.25], ["Li", "4a", 0, 0, 0], ["Ga", "4b", 0.5, 0.5, 0.5], ["F", "24e", 0.2604, 0, 0]], "relaxed_in": "r²SCAN", "starting_structure": "a calculated one from the Materials Project"}, "values": {"host_band_gap_eV": 9.03, "stable_charges": [1, -1], "transition_levels": [{"charges": "+1/-1", "above_valence_band_eV": 7.59, "below_conduction_band_eV": 1.44}]}, "ground_state": {"method": "r²SCAN", "program": "our DFT code", "energy_above_hull_meV_per_atom": 0, "magnetic_order": "none"}, "notes_on_the_results": {"notes": ["VASP then ran HSE06 on three of the defect's structures and on the perfect cell, with the atoms held. Those are the states that were stable in r²SCAN or might become so, and the hybrid hasn't tested any other charge. The valence-band top is the perfect cell's highest level, moved by r²SCAN's step from its k-point to the true top, and the gap of 9.0 eV is HSE06's by our DFT code.", "As the Fermi level rises through the gap, the defect's charge goes from +1 to −1. (+1/−1) lies 7.59 eV above the valence-band top and 1.44 eV below the conduction-band bottom. It takes more than one electron at once (negative U), and there the charge 0 lies 0.46 eV higher.", "Counting from the valence-band top, the study from r²SCAN's energies, in the same gap, has (+1/0) at 6.72 eV; (0/−1) unsettled at 8.52 eV. That study's energy at a charge of 0 isn't plain r²SCAN's, whose self-interaction tends to spread a carrier. The trapped electron's energy is taken from its orbital, as calculated in the same structure without that carrier. Not all of that study's levels are settled.", "At a charge of +1, it has 12 F at 2.78 Å, where K had 12 F at 2.80 Å. At a charge of −1, it has 12 F at 2.61 to 2.96 Å, where K had 12 F at 2.80 Å.", "With self-interaction taken out, the study in r²SCAN traps an electron 2.31 eV from the conduction-band bottom, at a charge of 0. Methods can differ by half an eV or more on such a carrier, even on one structure.", "HSE06 often makes so wide a gap too narrow, by a few tenths of an eV or, in the widest, by over 2 eV, so levels may lie further from one edge or both than is given, and one just inside the true gap may be missed."], "on_the_method": {"known_error": "Twenty donors' levels were 0.13 eV from measured ones on average, but the eight deeper than 0.1 eV were 0.3 off and the worst 1.2."}}, "run_times": {"this_property": ["Our DFT code, r²SCAN single point (10 atoms, 4×4×4 k-mesh): 4 s on 4 vCPUs (Intel Xeon 6975P-C).", "Our DFT code, HSE06 single point (10 atoms, 4×4×4 k-mesh): 14 s on 16 vCPUs (Intel Xeon).", "Our DFT code, r²SCAN single point with band energies (10 atoms, 5×5×5 k-mesh, bands at 4 k-points): 8 s on 4 vCPUs (Intel Xeon).", "Our DFT code, r²SCAN DFPT Γ-point phonons, permittivity and Born charges with their ground state (10 atoms, 4×4×4 k-mesh, further k-points of its own for the field's response): 56 s on 4 vCPUs (Intel Xeon).", "pydefect, finite-size charge corrections, 17 runs: 2 to 3 s each on 4 vCPUs, summing to 47 s.", "Its runs, timed or not, include those on the perfect crystal, and the semilocal search for the defect's structures."]}}